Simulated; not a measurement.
{"series": "Responses to fields and strains: Wurtzites with 4 Mg on cation sites and 4 Hf on cation sites, in a cell of 48 formula units, stress-free", "what_changes": "the host", "about": "These values are gathered from the members' own records, and the series may have further members that aren't given here. A pair of members is compared in the methods that have both. The methods disagree on it if two put it in opposite orders, each by more than any stated margin, and it's otherwise too close to tell if one is within that margin. Signs are counted likewise. A percentage is null where the mean size is within the margin. Agreement between methods doesn't show that they're right.", "quantities": [{"quantity": "the wurtzite phase's static permittivity along c", "methods_and_checks": [{"for": ["AlN", "Al0.75Sc0.25N", "Al0.67Sc0.33N"], "about": "DFT, for one domain at 0 K, from structures that the learned potential PET-MAD proposed. Each functional has its own relaxations. Against measurements, the static permittivity of stress-free cells in r²SCAN+rVV10 had errors of −35 to +15% (9 values) in AlN and its alloys."}, {"for": ["GaN"], "about": "DFT, for one domain at 0 K, from structures that the learned potential PET-MAD proposed. Each functional has its own relaxations. Against measurements, the static permittivity of stress-free cells in r²SCAN+rVV10 had errors of +0 to +1% (2 values) in GaN."}], "members": [{"member": "AlN", "r²SCAN+rVV10": 10.76, "r²SCAN": 10.79, "PBEsol": 11.57, "LDA": 11.28, "HSE06": 10.79}, {"member": "GaN", "r²SCAN+rVV10": 11.88, "r²SCAN": 11.95, "PBEsol": 12.68, "LDA": 12.22, "HSE06": 11.72}, {"member": "Al0.75Sc0.25N", "r²SCAN+rVV10": 13.66, "r²SCAN": 13.6, "PBEsol": 14.89, "LDA": 14.78, "HSE06": 13.58}, {"member": "Al0.67Sc0.33N", "r²SCAN+rVV10": 15.83, "r²SCAN": 15.43, "HSE06": 15.6}], "agreement": {"margin": 0.05, "all methods": {"on_each_member's_sign": {"agree": 4, "disagree": 0}, "on_each_pair's_order": {"agree": 6, "disagree": 0}}, "r²SCAN against r²SCAN+rVV10": {"on_each_member's_sign": {"agree": 4, "disagree": 0}, "on_each_pair's_order": {"agree": 6, "disagree": 0}, "mean_difference": -0.09, "mean_absolute_difference_as_percent_of_the_mean_size": 1.1, "mean_absolute_difference_in_changes_between_members_as_percent_of_their_mean_size": 8.8}, "HSE06 against r²SCAN+rVV10": {"on_each_member's_sign": {"agree": 4, "disagree": 0}, "on_each_pair's_order": {"agree": 6, "disagree": 0}, "mean_difference": -0.11, "mean_absolute_difference_as_percent_of_the_mean_size": 1.0, "mean_absolute_difference_in_changes_between_members_as_percent_of_their_mean_size": 5.1}, "PBEsol against r²SCAN+rVV10": {"on_each_member's_sign": {"agree": 3, "disagree": 0}, "on_each_pair's_order": {"agree": 3, "disagree": 0}, "mean_difference": 0.947, "mean_absolute_difference_as_percent_of_the_mean_size": 7.8, "mean_absolute_difference_in_changes_between_members_as_percent_of_their_mean_size": 14.8}, "LDA against r²SCAN+rVV10": {"on_each_member's_sign": {"agree": 3, "disagree": 0}, "on_each_pair's_order": {"agree": 3, "disagree": 0}, "mean_difference": 0.66, "mean_absolute_difference_as_percent_of_the_mean_size": 5.5, "mean_absolute_difference_in_changes_between_members_as_percent_of_their_mean_size": 26.9}}}, {"quantity": "the wurtzite phase's e33, in C/m²", "methods_and_checks": [{"for": ["AlN", "Al0.75Sc0.25N", "Al0.67Sc0.33N"], "about": "DFT, for one domain at 0 K, from structures that the learned potential PET-MAD proposed. Each functional has its own relaxations. Against measurements, the constants e of stress-free cells in r²SCAN+rVV10 had errors of −13 to +24% (14 values) in AlN and its alloys."}, {"for": ["GaN"], "about": "DFT, for one domain at 0 K, from structures that the learned potential PET-MAD proposed. Each functional has its own relaxations. This quantity wasn't checked against measurements in GaN."}], "members": [{"member": "AlN", "r²SCAN+rVV10": 1.91, "r²SCAN": 1.85, "PBEsol": 1.99, "LDA": 2.07, "HSE06": 1.92}, {"member": "GaN", "r²SCAN+rVV10": 1.25, "r²SCAN": 1.17, "PBEsol": 1.23, "LDA": 1.3, "HSE06": 1.23}, {"member": "Al0.75Sc0.25N", "r²SCAN+rVV10": 2.73, "r²SCAN": 2.61, "PBEsol": 2.97, "LDA": 3.16, "HSE06": 2.75}, {"member": "Al0.67Sc0.33N", "r²SCAN+rVV10": 3.44, "r²SCAN": 3.21, "HSE06": 3.41}], "agreement": {"margin": 0.015, "all methods": {"on_each_member's_sign": {"agree": 4, "disagree": 0}, "on_each_pair's_order": {"agree": 6, "disagree": 0}}, "r²SCAN against r²SCAN+rVV10": {"on_each_member's_sign": {"agree": 4, "disagree": 0}, "on_each_pair's_order": {"agree": 6, "disagree": 0}, "mean_difference": -0.122, "mean_absolute_difference_as_percent_of_the_mean_size": 5.3, "mean_absolute_difference_in_changes_between_members_as_percent_of_their_mean_size": 7.4}, "HSE06 against r²SCAN+rVV10": {"on_each_member's_sign": {"agree": 4, "disagree": 0}, "on_each_pair's_order": {"agree": 6, "disagree": 0}, "mean_difference": -0.005, "mean_absolute_difference_as_percent_of_the_mean_size": 0.9, "mean_absolute_difference_in_changes_between_members_as_percent_of_their_mean_size": 2.4}, "PBEsol against r²SCAN+rVV10": {"on_each_member's_sign": {"agree": 3, "disagree": 0}, "on_each_pair's_order": {"agree": 3, "disagree": 0}, "mean_difference": 0.1, "mean_absolute_difference_as_percent_of_the_mean_size": 5.8, "mean_absolute_difference_in_changes_between_members_as_percent_of_their_mean_size": 17.6}, "LDA against r²SCAN+rVV10": {"on_each_member's_sign": {"agree": 3, "disagree": 0}, "on_each_pair's_order": {"agree": 3, "disagree": 0}, "mean_difference": 0.213, "mean_absolute_difference_as_percent_of_the_mean_size": 10.9, "mean_absolute_difference_in_changes_between_members_as_percent_of_their_mean_size": 25.7}}}, {"quantity": "the wurtzite phase's d33 with its plane clamped, in pm/V", "methods_and_checks": [{"for": ["AlN", "Al0.75Sc0.25N", "Al0.67Sc0.33N"], "about": "DFT, for one domain at 0 K, from structures that the learned potential PET-MAD proposed. Each functional has its own relaxations. Against measurements, the constants d of stress-free cells in r²SCAN+rVV10 had errors of −22 to +28% (9 values) in AlN and its alloys."}, {"for": ["GaN"], "about": "DFT, for one domain at 0 K, from structures that the learned potential PET-MAD proposed. Each functional has its own relaxations. This quantity wasn't checked against measurements in GaN."}], "members": [{"member": "AlN", "r²SCAN+rVV10": 6.26, "r²SCAN": 6.06, "PBEsol": 7.16, "LDA": 7.14, "HSE06": 6.4}, {"member": "GaN", "r²SCAN+rVV10": 3.85, "r²SCAN": 3.66, "PBEsol": 4.03, "LDA": 3.99, "HSE06": 3.82}, {"member": "Al0.75Sc0.25N", "r²SCAN+rVV10": 14.41, "r²SCAN": 13.46, "PBEsol": 18.28, "LDA": 19.43, "HSE06": 14.69}, {"member": "Al0.67Sc0.33N", "r²SCAN+rVV10": 24.58, "r²SCAN": 21.55, "HSE06": 24.32}], "agreement": {"margin": 0.05, "all methods": {"on_each_member's_sign": {"agree": 4, "disagree": 0}, "on_each_pair's_order": {"agree": 6, "disagree": 0}}, "r²SCAN against r²SCAN+rVV10": {"on_each_member's_sign": {"agree": 4, "disagree": 0}, "on_each_pair's_order": {"agree": 6, "disagree": 0}, "mean_difference": -1.09, "mean_absolute_difference_as_percent_of_the_mean_size": 8.9, "mean_absolute_difference_in_changes_between_members_as_percent_of_their_mean_size": 13.2}, "HSE06 against r²SCAN+rVV10": {"on_each_member's_sign": {"agree": 4, "disagree": 0}, "on_each_pair's_order": {"agree": 6, "disagree": 0}, "mean_difference": 0.0325, "mean_absolute_difference_as_percent_of_the_mean_size": 1.4, "mean_absolute_difference_in_changes_between_members_as_percent_of_their_mean_size": 2.5}, "PBEsol against r²SCAN+rVV10": {"on_each_member's_sign": {"agree": 3, "disagree": 0}, "on_each_pair's_order": {"agree": 3, "disagree": 0}, "mean_difference": 1.65, "mean_absolute_difference_as_percent_of_the_mean_size": 20.2, "mean_absolute_difference_in_changes_between_members_as_percent_of_their_mean_size": 34.9}, "LDA against r²SCAN+rVV10": {"on_each_member's_sign": {"agree": 3, "disagree": 0}, "on_each_pair's_order": {"agree": 3, "disagree": 0}, "mean_difference": 2.01, "mean_absolute_difference_as_percent_of_the_mean_size": 24.6, "mean_absolute_difference_in_changes_between_members_as_percent_of_their_mean_size": 46.2}}}, {"quantity": "the wurtzite phase's thickness coupling kt², in %", "methods_and_checks": [{"for": ["AlN", "Al0.75Sc0.25N", "Al0.67Sc0.33N"], "about": "DFT, for one domain at 0 K, from structures that the learned potential PET-MAD proposed. Each functional has its own relaxations. Against measurements, the coupling of stress-free cells in r²SCAN+rVV10 had errors of −4 to +94% (7 values) in AlN and its alloys."}, {"for": ["GaN"], "about": "DFT, for one domain at 0 K, from structures that the learned potential PET-MAD proposed. Each functional has its own relaxations. This quantity wasn't checked against measurements in GaN."}], "members": [{"member": "AlN", "r²SCAN+rVV10": 11.1, "r²SCAN": 10.5, "PBEsol": 12.2, "LDA": 12.9, "HSE06": 11.4}, {"member": "GaN", "r²SCAN+rVV10": 4.4, "r²SCAN": 3.9, "PBEsol": 4.2, "LDA": 4.6, "HSE06": 4.3}, {"member": "Al0.75Sc0.25N", "r²SCAN+rVV10": 24.6, "r²SCAN": 22.6, "PBEsol": 29.2, "LDA": 31.9, "HSE06": 25.1}, {"member": "Al0.67Sc0.33N", "r²SCAN+rVV10": 37.6, "r²SCAN": 33.6, "HSE06": 37.5}], "agreement": {"margin": 0.15, "all methods": {"on_each_member's_sign": {"agree": 4, "disagree": 0}, "on_each_pair's_order": {"agree": 6, "disagree": 0}}, "r²SCAN against r²SCAN+rVV10": {"on_each_member's_sign": {"agree": 4, "disagree": 0}, "on_each_pair's_order": {"agree": 6, "disagree": 0}, "mean_difference": -1.77, "mean_absolute_difference_as_percent_of_the_mean_size": 9.1, "mean_absolute_difference_in_changes_between_members_as_percent_of_their_mean_size": 10.5}, "HSE06 against r²SCAN+rVV10": {"on_each_member's_sign": {"agree": 4, "disagree": 0}, "on_each_pair's_order": {"agree": 6, "disagree": 0}, "mean_difference": 0.15, "mean_absolute_difference_as_percent_of_the_mean_size": 1.3, "mean_absolute_difference_in_changes_between_members_as_percent_of_their_mean_size": 1.9}, "PBEsol against r²SCAN+rVV10": {"on_each_member's_sign": {"agree": 3, "disagree": 0}, "on_each_pair's_order": {"agree": 3, "disagree": 0}, "mean_difference": 1.83, "mean_absolute_difference_as_percent_of_the_mean_size": 14.7, "mean_absolute_difference_in_changes_between_members_as_percent_of_their_mean_size": 23.8}, "LDA against r²SCAN+rVV10": {"on_each_member's_sign": {"agree": 3, "disagree": 0}, "on_each_pair's_order": {"agree": 3, "disagree": 0}, "mean_difference": 3.1, "mean_absolute_difference_as_percent_of_the_mean_size": 23.2, "mean_absolute_difference_in_changes_between_members_as_percent_of_their_mean_size": 35.1}}}, {"quantity": "the wurtzite phase's C33, in GPa", "methods_and_checks": [{"for": ["AlN", "Al0.75Sc0.25N", "Al0.67Sc0.33N"], "about": "DFT, for one domain at 0 K, from structures that the learned potential PET-MAD proposed. Each functional has its own relaxations. Against measurements, the stiffness of stress-free cells in r²SCAN+rVV10 had errors of −16 to +14% (19 values) in AlN and its alloys."}, {"for": ["GaN"], "about": "DFT, for one domain at 0 K, from structures that the learned potential PET-MAD proposed. Each functional has its own relaxations. Against measurements, the stiffness of stress-free cells in r²SCAN+rVV10 had errors of −2 to +5% (5 values) in GaN."}], "members": [{"member": "AlN", "r²SCAN+rVV10": 305.0, "r²SCAN": 305.0, "PBEsol": 278.0, "LDA": 290.0, "HSE06": 301.0}, {"member": "GaN", "r²SCAN+rVV10": 323.0, "r²SCAN": 320.0, "PBEsol": 304.0, "LDA": 325.0, "HSE06": 321.0}, {"member": "Al0.75Sc0.25N", "r²SCAN+rVV10": 190.0, "r²SCAN": 194.0, "PBEsol": 163.0, "LDA": 163.0, "HSE06": 187.0}, {"member": "Al0.67Sc0.33N", "r²SCAN+rVV10": 140.0, "r²SCAN": 149.0, "HSE06": 140.0}], "agreement": {"margin": 1.5, "all methods": {"on_each_member's_sign": {"agree": 4, "disagree": 0}, "on_each_pair's_order": {"agree": 6, "disagree": 0}}, "r²SCAN against r²SCAN+rVV10": {"on_each_member's_sign": {"agree": 4, "disagree": 0}, "on_each_pair's_order": {"agree": 6, "disagree": 0}, "mean_difference": 2.5, "mean_absolute_difference_as_percent_of_the_mean_size": 1.7, "mean_absolute_difference_in_changes_between_members_as_percent_of_their_mean_size": 6.0}, "HSE06 against r²SCAN+rVV10": {"on_each_member's_sign": {"agree": 4, "disagree": 0}, "on_each_pair's_order": {"agree": 6, "disagree": 0}, "mean_difference": -2.25, "mean_absolute_difference_as_percent_of_the_mean_size": 0.9, "mean_absolute_difference_in_changes_between_members_as_percent_of_their_mean_size": 2.0}, "PBEsol against r²SCAN+rVV10": {"on_each_member's_sign": {"agree": 3, "disagree": 0}, "on_each_pair's_order": {"agree": 3, "disagree": 0}, "mean_difference": -24.3, "mean_absolute_difference_as_percent_of_the_mean_size": 8.9, "mean_absolute_difference_in_changes_between_members_as_percent_of_their_mean_size": 6.0}, "LDA against r²SCAN+rVV10": {"on_each_member's_sign": {"agree": 3, "disagree": 0}, "on_each_pair's_order": {"agree": 3, "disagree": 0}, "mean_difference": -13.3, "mean_absolute_difference_as_percent_of_the_mean_size": 5.4, "mean_absolute_difference_in_changes_between_members_as_percent_of_their_mean_size": 21.8}}}]}